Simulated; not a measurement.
{"formula": "Pt6Si5", "space_group": "P2_1/m", "property": "vacancy", "of": {"defect": "Si vacancy", "site": ["Si", "2e", 0.6845, 0.25, 0.7206], "ends_as": "Pt on Si's site beside a vacancy of Pt", "charge": 0}, "method": {"name": "r²SCAN supercell, relaxed in a fixed cell", "program": "dft", "known_error": "In 25 pure metals the vacancy's energy was 0.3 eV from the measured one on average and up to 1.1 eV off; no alloy or metallic compound was checked, and of magnetic compounds only two oxides, whose O vacancies were 0.3 and 0.9 eV too high."}, "notes": ["It is in a supercell of 88 atoms that repeats every 9.4 Å.", "In the compound the chemical potential of Si is at most its element's, and wherever it is lower, the vacancy costs less by as much.", "An element's sites are numbered in the order in which the structure lists them.", "The values leave out spin–orbit coupling."], "values": {"formation_energy_with_its_atom_put_in_its_element_eV": 1.36, "the_same_with_no_atom_moved_eV": 2.39, "element_as": "Si (space group Fd-3m)", "change_of_net_moment_muB": 0.0}, "structure": {"cell": {"a": 6.187, "b": 3.522, "c": 15.468, "beta": 93.44}, "sites": [["Pt", "2e", 0.0078, 0.25, 0.2816], ["Pt", "2e", 0.1978, 0.25, 0.9987], ["Pt", "2e", 0.2805, 0.25, 0.8218], ["Pt", "2e", 0.3409, 0.25, 0.1737], ["Pt", "2e", 0.5285, 0.25, 0.577], ["Pt", "2e", 0.8517, 0.25, 0.4479], ["Si", "2e", 0.2221, 0.25, 0.4265], ["Si", "2e", 0.2314, 0.25, 0.6649], ["Si", "2e", 0.5648, 0.25, 0.9356], ["Si", "2e", 0.6845, 0.25, 0.7206], ["Si", "2e", 0.9458, 0.25, 0.1198]], "relaxed_in": "r²SCAN", "starting_structure": "a calculated one from the Materials Project"}, "ground_state": {"method": "r²SCAN", "program": "dft", "energy_above_hull_meV_per_atom": 0, "magnetic_order": "none"}, "notes_on_the_results": {"notes": ["Of the sites that DFT relaxed, the cheapest is Si4.", "Relaxing moves the nearest atoms: 5 Pt by between 1.83 Å inwards and 0.21 Å outwards. One Pt atom moves into the empty site and leaves its own, so the defect is an antisite beside a vacancy of Pt. The distances that shorten by 0.4 Å or more, to under 3.6 Å, are 2 Pt–Pt from 3.92 to 2.89 Å, 2 Pt–Pt from 4.27 to 2.94 Å, 1 Pt–Pt from 4.17 to 3.09 Å, 1 Si–Si from 3.52 to 2.87 Å, 2 Pt–Si from 4.25 to 3.54 Å, 1 Pt–Si from 5.54 to 3.58 Å and 2 more, which may include new bonds.", "A learned potential (PET-OMat) gave DFT its first guesses. It also pushed the atoms around this vacancy to look for other minima, and found two low ones. One of those led DFT to the form that counts. Such a search can miss a still lower one. Also relaxed: Si3, 0.21 eV higher (its largest move is Si's 0.35 Å and its shortest new contact is Pt–Si at 2.60 Å); Si4 from its first guess, 0.44 eV higher (its largest move is Pt's 0.19 Å); Si2, 0.47 eV higher (its largest move is Si's 1.02 Å and its shortest new contact is Pt–Si at 2.37 Å); Si4 from another pushed guess, 0.47 eV higher; Si1, 0.68 eV higher. That comparison is only on the relaxation's coarser k-points. A further site was relaxed only with that potential, which can't rule out Si5."]}, "run_times": {"this_property": ["The learned potential PET-OMat, relaxations of a supercell with a vacancy (87 atoms, 5 defect positions): 2.2 min on 16 vCPUs (Intel Xeon).", "r²SCAN relaxation in a fixed cell, 9 runs (16 k-points): from 91 s (87 atoms, 5 steps) to 3.0 min (87 atoms, 9 steps) on 16 vCPUs (AMD EPYC), summing to 18 min.", "r²SCAN single point, 22 runs: from 30 s (22 atoms, 384 k-points) to 4.3 min (87 atoms, 96 k-points) on 16 vCPUs (AMD EPYC), summing to 43 min.", "r²SCAN single point (22 atoms, 64 k-points): 27 s on 4 vCPUs (AMD EPYC).", "Together these used 17 vCPU-hours.", "Its runs, timed or not, include those on the perfect crystal, but not any shared ones behind its element's energy."]}}